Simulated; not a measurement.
{"formula": "MnPtAuZn", "space_group": "P4mm", "property": "Bader charges", "method": {"name": "r²SCAN, with Bader's analysis of the density", "program": "our DFT code", "known_error": "In our tests on over 100 crystals, our DFT code's and VASP's mean charges of an element differed by 0.01 e in the median, and by about 0.3 e at most, in perchlorates, where our DFT code's match a calculation with all the electrons."}, "notes": ["A Bader charge is not an oxidation state: in a salt it's usually smaller, and in an alloy it also counts how the atoms share the space.", "Our own script averages the atoms' charges, and gives any maximum of the density on a bond between two like atoms of a non-metal or metalloid to those atoms.", "Electrons between the atoms, as in an electride, count as an atom's unless the density has a maximum there.", "The values leave out spin–orbit coupling.", "The remaining notes are on the crystal's structure and ground state.", "r²SCAN can give a metal moments that are too large, or that the real one lacks, and can choose the wrong order."], "values": {"mean_charges_e": {"Mn": 0.94, "Pt": -0.88, "Au": -0.65, "Zn": 0.59}, "mean_basin_volumes_Å3": {"Mn": 10.8, "Pt": 19.1, "Au": 19.9, "Zn": 11.0}}, "structure": {"cell": {"a": 2.87, "c": 7.367}, "sites": [["Mn", "1a", 0, 0, 0], ["Pt", "1b", 0.5, 0.5, 0.2397], ["Au", "1b", 0.5, 0.5, 0.7324], ["Zn", "1a", 0, 0, 0.4741]], "relaxed_in": "r²SCAN", "starting_structure": "a calculated one from the Alexandria database"}, "ground_state": {"method": "r²SCAN", "program": "our DFT code", "energy_above_hull_meV_per_atom": 8, "magnetic_order": "antiferromagnetic"}, "run_times": {"this_property": ["Our DFT code, r²SCAN single point with Bader charges (8 atoms, 800 k-points, spin-polarised): 55 s on 4 vCPUs (AMD EPYC)."]}}